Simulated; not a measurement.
{"formula": "Li3VO4", "space_group": "Pnma", "property": "electronic permittivity and Born charges", "method": {"name": "HSE06 perturbation theory, with the ions held, on the structure from r²SCAN", "program": "dft", "known_error": "In our tests of HSE06 on 19 crystals without moments, the electronic permittivity was typically 2% from the measured one, and at worst 35% too low."}, "notes": ["The indices and the reflectance, at normal incidence, hold well below the gap and above the vibrations, and the polarisability is by Clausius and Mossotti's relation. A single permittivity is a mean over directions, and the single index and the reflectance follow from the mean electronic permittivity. The principal indices are listed lowest first, and the birefringence is their spread.", "Tensors have x along a and y in the plane of a and b, and a Born tensor is that of the atom at its site's listed position, with a row for each direction of the field. An element's sites are numbered in the structure's order.", "The structure's stability wasn't tested in HSE06.", "The remaining notes are on the crystal's structure and ground state.", "In a chromate or an alkali metal's vanadate, the gap in r²SCAN can be too wide, as four were by 15 to 23% in our tests."], "structure": {"cell": {"a": 10.795, "b": 6.294, "c": 5.052}, "sites": [["Li", "4c", 0.079, 0.25, 0.1931], ["Li", "8d", 0.1665, 0.5042, 0.812], ["V", "4c", 0.4141, 0.25, 0.8169], ["O", "4c", 0.0635, 0.25, 0.7942], ["O", "4c", 0.4137, 0.25, 0.157], ["O", "8d", 0.1616, 0.5275, 0.2073]], "relaxed_in": "r²SCAN", "starting_structure": "a calculated one from the Materials Project"}, "values": {"electronic_permittivity": 2.92, "refractive_index": 1.71, "principal_refractive_indices": [1.685, 1.714, 1.727], "birefringence": 0.042, "reflectance_below_the_gap": 0.068, "electronic_polarisability_Å3_per_formula_unit": 7.99, "electronic_permittivity_tensor": [[2.84, 0, 0], [0, 2.94, 0], [0, 0, 2.98]], "born_charges_e": [{"site": "Li1", "mean": 1.12, "tensor": [[0.83, 0, 0.1], [0, 1.37, 0], [-0.21, 0, 1.18]]}, {"site": "Li2", "mean": 1.12, "tensor": [[1.25, 0.18, -0.1], [-0.17, 0.98, 0.16], [0.18, -0.14, 1.14]]}, {"site": "V", "mean": 3.36, "tensor": [[3.11, 0, -0.02], [0, 3.49, 0], [0.06, 0, 3.48]]}, {"site": "O1", "mean": -1.64, "tensor": [[-2.54, 0, -0.59], [0, -1.07, 0], [-0.62, 0, -1.31]]}, {"site": "O2", "mean": -1.66, "tensor": [[-0.89, 0, -0.01], [0, -1.04, 0], [0.02, 0, -3.04]]}, {"site": "O3", "mean": -1.72, "tensor": [[-1.51, 0.58, 0.21], [0.84, -2.35, -0.58], [0.35, -0.52, -1.29]]}]}, "ground_state": {"method": "r²SCAN", "program": "dft", "energy_above_hull_meV_per_atom": 5, "magnetic_order": "none"}, "notes_on_the_results": {"notes": ["The remaining notes are on the crystal's structure and ground state.", "The crystal lies 5 meV per atom above another structure of this formula, a measured one (COD 1528868) in space group Pmn2_1."]}, "run_times": {"this_property": ["HSE06 single point (32 atoms, 8 k-points): 13 s on 16 vCPUs (AMD EPYC).", "HSE06 DFPT permittivity and Born charges with their ground state (32 atoms, 8 k-points, further k-points of its own for the field's response): 61 s on 16 vCPUs (AMD EPYC).", "Together these used 20 vCPU-minutes."]}}